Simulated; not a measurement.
{"formula": "Ca2Ge0.375Si0.625O4", "space_group": "Pnma", "property": "random alloy", "of": {"alloy": "Ca2Ge1-xSixO4", "x": 0.625}, "method": {"name": "r²SCAN on a special quasirandom cell of 112 atoms, at 0 K and without the entropy of mixing; the gap is HSE06's without spin–orbit coupling, self-consistent on one k-point, plus what a dense mesh adds in the end members, and with degenerate band edges averaged", "program": "The DFT code, and icet 4.0 for the arrangement", "known_error": "In our tests on crystals other than halides to which it gave 4 to 6 eV, HSE06 missed 14 measured band gaps by 0.4 eV on average, nearly always too narrow, and 28 edges of absorption by as much, either way; in 15 alloys, mostly of tetrahedral semiconductors, its bowing was 0.2 eV off on average."}, "notes": ["In our tests two codes' mixing energies differed by up to 1.3 meV per atom, which here would be 0.04 eV in the interaction parameter.", "The distances are means over each shared site's 4 nearest atoms.", "Coordinates of k are in the reciprocal axes of the conventional cell."], "values": {"band_gap_eV": 5.69, "band_gap_with_spin_orbit_eV": 5.69, "gap_type": "indirect", "valence_top_at": "zone-boundary point k = (0, 0, 0.5)", "conduction_bottom_at": "Γ", "least_direct_gap_eV": 5.88, "bowing_at_this_x_eV": 0.3, "end_members_gaps_in_this_structure_eV": {"Ca2GeO4": 5.46, "Ca2SiO4": 5.94}, "mixing_energy_meV_per_atom": 1.6, "interaction_parameter_eV_per_shared_site": 0.047, "formation_energy_eV_per_atom": -3.129, "density_g_per_cm3": 3.21, "volume_Å3_per_atom": 13.98, "volume_above_vegards_law_percent": 0.0, "mean_nearest_neighbour_distances_Å": {"Ge–O": 1.76, "Si–O": 1.64}}, "structure": {"cell": {"a": 11.278, "b": 6.758, "c": 5.137}, "sites": [["Ca", "4a", 0, 0, 0], ["Ca", "4c", 0.2197, 0.25, 0.4911], [{"Ge": 0.375, "Si": 0.625}, "4c", 0.4038, 0.25, 0.9282], ["O", "4c", 0.0418, 0.25, 0.7065], ["O", "4c", 0.4073, 0.25, 0.2533], ["O", "8d", 0.1628, 0.5511, 0.2917]], "relaxed_in": "r²SCAN", "starting_structure": "one between the relaxed Ca2GeO4 and Ca2SiO4, both begun in the structure of Ca2GeO4, which is a measured one from the Crystallography Open Database"}, "ground_state": {"method": "r²SCAN", "program": "dft", "energy_above_hull_meV_per_atom": 2}, "notes_on_the_results": {"notes": ["The structure is the supercell's average, in Ca2GeO4's symmetry, and the atoms lie up to 0.10 Å from its sites. A learned potential took the relaxation's first steps, and DFT finished it.", "The formation energy is relative to fcc Ca, diamond Ge, diamond Si and O₂ molecules."]}, "run_times": {"this_property": ["r²SCAN single point, 2 runs (28 atoms): 15 s (24 k-points, spin-polarised) and 32 s (108 k-points) on 4 vCPUs.", "r²SCAN relaxation (28 atoms, 24 k-points, 4 steps): 16 s on 4 vCPUs (AMD EPYC 9R45).", "r²SCAN single point with band energies, 2 runs (28 atoms, 24 k-points): 6 s (bands at 16 k-points) and 9 s (bands at 52 k-points) on 16 vCPUs (AMD EPYC).", "The learned potential PET-MAD, first guess at the structure, which DFT may not use (28 atoms): 14 s on 4 vCPUs (AMD EPYC).", "r²SCAN single point, 3 runs (28 atoms): from 12 s (24 k-points, spin-polarised) to 26 s (32 k-points) on 4 vCPUs (AMD EPYC), summing to 61 s.", "r²SCAN single point (28 atoms, 108 k-points): 10 s on 16 vCPUs (AMD EPYC).", "r²SCAN relaxation, 2 runs (4 steps): 8 s (28 atoms, 24 k-points) and 55 s (112 atoms, 2×2×2 k-mesh) on 16 vCPUs (AMD EPYC).", "r²SCAN single point with band energies, 3 runs: from 9 s (28 atoms, 24 k-points, bands at 25 k-points) to 27 s (112 atoms, 1 k-point, bands at 3 k-points) on 16 vCPUs (AMD EPYC), summing to 50 s.", "r²SCAN single point with band energies, 2 runs (28 atoms, 4 k-points, bands at 3 k-points): 13 s each on 4 vCPUs (AMD EPYC).", "The learned potential PET-MAD, relaxations of the shaken end members, with the choice of their supercell (112 atoms): 67 s on 4 vCPUs (AMD EPYC).", "HSE06 single point with band energies, 4 runs (28 atoms, bands at 3 k-points): from 23 s (18 k-points) to 37 s (4 k-points) on 16 vCPUs (AMD EPYC), summing to 1.9 min.", "icet and the learned potential PET-MAD, search for a special quasirandom structure, and its relaxation to start DFT from (112 atoms): 40 s on 4 vCPUs (AMD EPYC).", "r²SCAN+SOC single point with band energies, 2 runs (28 atoms, 4 k-points, bands at 3 k-points): 13 to 15 s each on 16 vCPUs (AMD EPYC).", "HSE06 single point with unfolded bands (112 atoms, 1 k-point, bands at 3 k-points): 28 min on 16 vCPUs (AMD EPYC).", "Together these used 9.0 vCPU-hours.", "Its runs, timed or not, include those on its pure end members."]}}